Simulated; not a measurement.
{"formula": "NaMnPaSe4", "space_group": "Imma", "property": "magnetic ground state among collinear orders", "method": {"name": "r²SCAN+rVV10", "program": "dft", "known_error": "On insulators without a U in our tests, it told rightly whether a magnet has a net moment or is an antiferromagnet in 124 of 135, missed measured ordered moments by 0.4 μB on average, and gave an order to 9 of 22 that really have none. Its competing phases and elements may have used any of our builds. Put on one zero, their energies agreed within 0.13 meV per atom in nine of ten, but about one magnetic run in fifty ended in another state."}, "notes": ["The moments are spins alone, and a site's is that within a sphere whose radius is about 0.4 of its atom's shortest bond.", "The values with spin–orbit coupling rest on a further run, with no atom moved and the spins started along c. All the others leave it out.", "Few compounds of Pa have been made, so a missing competing phase is likelier than usual.", "Without a U, the gap in r²SCAN+rVV10 of a compound with moments on an open d shell can be several times too narrow.", "With spin–orbit coupling a gap in r²SCAN+rVV10 is usually too narrow, so it needn't be nearer the real one than the gap without."], "caution": "Some of these results are doubtful; see the notes after them.", "values": {"magnetic_order": "antiferromagnetic", "kind_of_order_is_decided_in_this_method": true, "net_moment_μB_per_formula_unit": 0.0, "site_moments_μB": {"Mn": [4.34, -4.34]}, "with_spin_orbit": {"sizes_of_spin_moments_μB": {"Mn": 4.34}}, "without_it_on_the_same_k_points": {"sizes_of_spin_moments_μB": {"Mn": 4.34}}, "list_of_orders": [{"order": "the ground state's order (spins opposed in all of the Mn–Mn pairs at 4.05 Å and none at 6.76 Å)", "energy_meV_per_magnetic_atom": -9.2}, {"order": "spins opposed in none of the Mn–Mn pairs at 4.05 Å and all at 6.76 Å", "energy_meV_per_magnetic_atom": -6.6}, {"order": "spins opposed in all of the Mn–Mn pairs at 4.05 Å and half at 6.76 Å", "energy_meV_per_magnetic_atom": -5.6}, {"order": "spins opposed in half of the Mn–Mn pairs at 4.05 Å and half at 6.76 Å", "energy_meV_per_magnetic_atom": -4.8}, {"order": "parallel spins", "energy_meV_per_magnetic_atom": 0}]}, "structure": {"cell": {"a": 8.16, "b": 8.861, "c": 10.106}, "sites": [["Na", "4e", 0, 0.25, 0.6801], ["Mn", "4c", 0.25, 0.25, 0.25], ["Pa", "4a", 0, 0, 0], ["Se", "8h", 0, 0.0539, 0.2646], ["Se", "8i", 0.2156, 0.25, 0.9796]], "relaxed_in": "r²SCAN+rVV10", "starting_structure": "a calculated one from the Alexandria database"}, "ground_state": {"method": "r²SCAN+rVV10", "program": "dft", "energy_above_hull_meV_per_atom": 50}, "notes_on_the_results": {"notes": ["By their coarse meshes of k-points, the list's energies can be several meV off.", "Spins are opposed in all of the Mn–Mn pairs at 4.08 Å. The spins form alternating (100) layers, 4.1 Å apart.", "This is the lowest state found from seven collinear starts. The list's distances and energies, per Mn, are from rougher runs with fewer k-points, on the structure relaxed from parallel spins. With the two compared states relaxed and with the full k-points, this state lies 10.4 meV per Mn below parallel spins. The list leaves out further states, from −3.5 up.", "The ground state's band edges weren't searched for again with spin–orbit coupling, so its gap with that may be too wide."]}}